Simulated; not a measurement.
{"material": "amorphous Sc₀.₉Ga₀.₁O₁.₅ on 4H-SiC", "family": "amorphous insulators on GaN and silicon carbide", "design": {"channel": "4H-SiC", "host": "Sc", "guest": "Ga", "share": 0.1, "nitrogen": 0}, "what": "one cell of amorphous Sc₀.₉Ga₀.₁O₁.₅", "formula": "Ga4Sc38O63", "method": "Quenched from the melt with the learned potential PET-MAD, which also gave the vibrations, and relaxed with its cell in r²SCAN (our DFT code). The gap with vibrations is from one snapshot, so its difference from the gap at rest is noisy. A gap is at Γ. It passes over one filled level for every 20 anions, and up to as many empty ones that are spread over fewer than ten atoms. Our DFT code is version 0.2.0, and VASP is version 6.6.1, in our patched build r10. PET-MAD gives forces in two ways, as the gradient of its energy and by a quicker direct prediction, which needn't agree with it. This cell was quenched with the gradient, and the glasses in the method's own check against measurements with the direct forces. The optical permittivity is from r²SCAN in VASP.", "check_against_measurements": {"summary": "Barriers for holes were compared with 18 photoemission values from three groups, mostly of simple oxides on GaN. A change of insulator within one group's values was 0.63 eV off, against 1.03 eV for predicting no change, but among the metal oxides alone it was hardly better than predicting no change. Barriers for electrons failed the same check (1.6 eV off, no better than no change), and oxynitrides, the interface's own dipole and the other properties are unchecked.", "properties": {"barrier for holes": {"bar": "missed, with an error in a change of 0.63 eV, where 0.5 was allowed and predicting no change gives 1.03", "least_change_taken_as_resolved": "0.65 eV"}}, "failed": {"barrier for electrons": "an error in a change of 1.63 eV, against a bar of 0.50 and 1.60 for predicting no change"}}, "known_limit": "Against 12 measured cases on GaN and SiC, ten of this method's conduction edges were within about 0.8 eV, as often high as low. MgO's was about 3 eV too low, and that of an oxide of Al and Ti 1.5 eV too high. So a change in the barrier for electrons between insulators was no better than predicting none.", "caveats": ["By our own rule, a cell is partly crystallised if its cations' strongest Bragg peak is over half a perfect crystal's. Glassy ones have 0.15 to 0.4 of it, and some lie between.", "The hybrid's gaps of these glasses can miss those of real films by about 2 eV either way. Silica's is 9.9 eV against a measured 8.9 (Afanas'ev and Stesmans, 2000), and MgO's barriers on GaN are 2.3 eV for holes and 0.1 for electrons, against a measured 1.2 and 2.8 (Supardan and colleagues, 2019)."], "quench_ps": 14.7, "partly_crystallised": false, "density_g_cm3": 3.709, "optical_permittivity_zz": 3.98, "gap_ev": {"r2scan": 4.284, "hse06": 5.407, "dielectric_dependent_pbe0": 6.168, "dielectric_dependent_pbe0_with_vibrations": 5.966}, "cations": {"Ga": {"anions_around": 4.0, "median_bond_angstrom": 1.837}, "Sc": {"anions_around": 5.763, "median_bond_angstrom": 2.104}}, "largest_force_left_ev_angstrom": 0.014, "structure_from_learned_potential": {"lattice_angstrom": [[11.026, 0.0, 0.0], [0.0, 11.026, 0.0], [0.0, 0.0, 11.026]], "sites_fractional": [["O", 0.8981, 0.4717, 0.9274], ["Ga", 0.9668, 0.0601, 0.6994], ["Sc", 0.3862, 0.929, 0.9278], ["Sc", 0.6665, 0.0262, 0.6797], ["Sc", 0.4198, 0.7187, 0.5629], ["Sc", 0.8608, 0.0186, 0.4181], ["O", 0.8586, 0.3635, 0.1906], ["O", 0.0505, 0.8149, 0.1996], ["O", 0.765, 0.6874, 0.6757], ["O", 0.4719, 0.6974, 0.1622], ["O", 0.2971, 0.9125, 0.0921], ["O", 0.8261, 0.1039, 0.7724], ["Sc", 0.8902, 0.7841, 0.5978], ["Sc", 0.6072, 0.8731, 0.4542], ["O", 0.5315, 0.8693, 0.6449], ["Sc", 0.8146, 0.7945, 0.9399], ["Ga", 0.1522, 0.113, 0.9324], ["Sc", 0.1471, 0.7764, 0.7014], ["Ga", 0.7497, 0.4771, 0.2486], ["Sc", 0.6043, 0.3075, 0.6939], ["O", 0.7514, 0.8896, 0.3212], ["O", 0.3926, 0.5527, 0.4885], ["O", 0.613, 0.2632, 0.0243], ["O", 0.4321, 0.8341, 0.4198], ["O", 0.7293, 0.4404, 0.5944], ["Sc", 0.5816, 0.649, 0.0304], ["Sc", 0.3272, 0.5878, 0.1245], ["O", 0.1126, 0.4809, 0.1441], ["O", 0.2675, 0.6759, 0.2814], ["Sc", 0.0958, 0.4945, 0.677], ["O", 0.1107, 0.2525, 0.012], ["O", 0.7558, 0.1463, 0.3378], ["Sc", 0.8547, 0.1799, 0.184], ["O", 0.4856, 0.6113, 0.7108], ["O", 0.5893, 0.148, 0.7945], ["Sc", 0.057, 0.5509, 0.9848], ["O", 0.1012, 0.5785, 0.4143], ["Sc", 0.5918, 0.2058, 0.4227], ["Sc", 0.0954, 0.2069, 0.425], ["O", 0.7692, 0.0354, 0.0941], ["O", 0.5998, 0.6911, 0.4812], ["O", 0.6526, 0.4967, 0.1129], ["O", 0.6287, 0.4114, 0.3393], ["Sc", 0.8015, 0.5234, 0.7549], ["Sc", 0.0078, 0.4611, 0.3032], ["O", 0.0032, 0.8985, 0.6955], ["O", 0.8614, 0.5917, 0.2914], ["O", 0.2446, 0.8186, 0.5566], ["O", 0.0772, 0.9934, 0.0165], ["Sc", 0.3348, 0.9777, 0.4867], ["Sc", 0.3539, 0.6505, 0.8578], ["O", 0.2312, 0.1226, 0.5411], ["O", 0.7683, 0.9325, 0.5561], ["O", 0.9595, 0.1269, 0.5431], ["Sc", 0.2638, 0.5042, 0.3732], ["Sc", 0.988, 0.312, 0.8753], ["O", 0.501, 0.2111, 0.2668], ["Sc", 0.1297, 0.9994, 0.2024], ["Sc", 0.1327, 0.8165, 0.0087], ["O", 0.2513, 0.6073, 0.7048], ["O", 0.24, 0.1392, 0.2177], ["O", 0.7381, 0.7811, 0.107], ["Sc", 0.1354, 0.7647, 0.3805], ["O", 0.9943, 0.0966, 0.2906], ["O", 0.7139, 0.6535, 0.8964], ["O", 0.0829, 0.1611, 0.7789], ["O", 0.6993, 0.1947, 0.5809], ["O", 0.1656, 0.3459, 0.3321], ["O", 0.4989, 0.0486, 1.0], ["O", 0.4368, 0.5424, 0.9805], ["Sc", 0.4146, 0.0952, 0.162], ["Sc", 0.8791, 0.7677, 0.2582], ["Sc", 0.2529, 0.2121, 0.6953], ["Sc", 0.8537, 0.2994, 0.5657], ["O", 0.2173, 0.6515, 0.9946], ["O", 0.3585, 0.4406, 0.2232], ["O", 0.2152, 0.3702, 0.6057], ["O", 0.4053, 0.3114, 0.7621], ["O", 0.5137, 0.0527, 0.4869], ["O", 0.4847, 0.7748, 0.9054], ["O", 0.3038, 0.0978, 0.8568], ["O", 0.9849, 0.7266, 0.9542], ["O", 0.1206, 0.4463, 0.8506], ["Sc", 0.7209, 0.1086, 0.9315], ["Sc", 0.5943, 0.5108, 0.4875], ["Ga", 0.6731, 0.9267, 0.1736], ["Sc", 0.5144, 0.3557, 0.1622], ["O", 0.2424, 0.8305, 0.8474], ["O", 0.5204, 0.9505, 0.2278], ["O", 0.7091, 0.9073, 0.8375], ["O", 0.6843, 0.4031, 0.826], ["O", 0.853, 0.2304, 0.9847], ["O", 0.3761, 0.2633, 0.0662], ["Sc", 0.6138, 0.7516, 0.76], ["Sc", 0.3821, 0.8248, 0.246], ["O", 0.9403, 0.3847, 0.702], ["O", 0.9588, 0.3387, 0.4302], ["Sc", 0.3735, 0.4574, 0.6491], ["Sc", 0.2184, 0.3127, 0.1526], ["Sc", 0.459, 0.2115, 0.9142], ["Sc", 0.7485, 0.3855, 0.9949], ["O", 0.2307, 0.9263, 0.3397], ["O", 0.5037, 0.3547, 0.5485], ["O", 0.0102, 0.6557, 0.6645], ["O", 0.9589, 0.8232, 0.425]]}, "structure_after_r2scan": {"lattice_angstrom": [[10.969, -0.04, -0.155], [-0.04, 10.903, -0.133], [-0.155, -0.133, 11.217]], "sites_fractional": [["O", 0.8957, 0.4694, 0.931], ["Ga", 0.9658, 0.0596, 0.696], ["Sc", 0.3869, 0.9257, 0.9265], ["Sc", 0.6684, 0.0261, 0.6776], ["Sc", 0.4253, 0.7222, 0.5581], ["Sc", 0.8683, 0.0228, 0.4178], ["O", 0.8591, 0.3647, 0.1992], ["O", 0.0519, 0.8156, 0.1973], ["O", 0.7705, 0.6934, 0.6893], ["O", 0.4745, 0.7006, 0.1576], ["O", 0.3017, 0.9094, 0.0859], ["O", 0.828, 0.1015, 0.7724], ["Sc", 0.8881, 0.7803, 0.5916], ["Sc", 0.6114, 0.8746, 0.4472], ["O", 0.5339, 0.8689, 0.6443], ["Sc", 0.8154, 0.7927, 0.941], ["Ga", 0.1512, 0.112, 0.9358], ["Sc", 0.1494, 0.7731, 0.6918], ["Ga", 0.7497, 0.481, 0.2535], ["Sc", 0.5992, 0.3062, 0.6961], ["O", 0.7514, 0.8927, 0.319], ["O", 0.3902, 0.5508, 0.4861], ["O", 0.6128, 0.2629, 0.0289], ["O", 0.4344, 0.831, 0.4158], ["O", 0.7225, 0.4428, 0.6025], ["Sc", 0.5828, 0.6485, 0.0293], ["Sc", 0.3306, 0.5872, 0.1187], ["O", 0.1151, 0.4819, 0.1472], ["O", 0.2696, 0.6792, 0.2716], ["Sc", 0.087, 0.488, 0.6799], ["O", 0.1092, 0.2559, 0.0091], ["O", 0.758, 0.1544, 0.3486], ["Sc", 0.847, 0.1782, 0.1901], ["O", 0.4843, 0.6086, 0.705], ["O", 0.5876, 0.146, 0.7948], ["Sc", 0.0577, 0.5469, 0.9867], ["O", 0.1067, 0.5874, 0.4045], ["Sc", 0.5894, 0.2053, 0.424], ["Sc", 0.1124, 0.2439, 0.4667], ["O", 0.7632, 0.0355, 0.0959], ["O", 0.606, 0.6913, 0.4823], ["O", 0.6528, 0.4974, 0.1177], ["O", 0.633, 0.4134, 0.3437], ["Sc", 0.7961, 0.5227, 0.7637], ["Sc", 0.0083, 0.4617, 0.3035], ["O", 0.006, 0.8973, 0.6856], ["O", 0.8644, 0.5968, 0.2929], ["O", 0.2496, 0.8161, 0.5517], ["O", 0.076, 0.9918, 0.0147], ["Sc", 0.3378, 0.9776, 0.4844], ["Sc", 0.3514, 0.6441, 0.8556], ["O", 0.2384, 0.1185, 0.554], ["O", 0.7707, 0.9337, 0.553], ["O", 0.9627, 0.1363, 0.5468], ["Sc", 0.2662, 0.5129, 0.3592], ["Sc", 0.9799, 0.3051, 0.8755], ["O", 0.5008, 0.2113, 0.2669], ["Sc", 0.1215, 0.0024, 0.2031], ["Sc", 0.1354, 0.8159, 0.0046], ["O", 0.247, 0.5969, 0.7036], ["O", 0.2409, 0.1365, 0.2015], ["O", 0.7394, 0.7806, 0.105], ["Sc", 0.1379, 0.7695, 0.3743], ["O", 0.982, 0.0887, 0.2822], ["O", 0.711, 0.65, 0.8979], ["O", 0.0821, 0.1586, 0.7825], ["O", 0.6961, 0.1943, 0.5859], ["O", 0.1677, 0.3455, 0.333], ["O", 0.5024, 0.048, 0.998], ["O", 0.4374, 0.5387, 0.9771], ["Sc", 0.414, 0.0937, 0.1558], ["Sc", 0.8818, 0.7725, 0.2568], ["Sc", 0.2534, 0.2047, 0.7089], ["Sc", 0.8475, 0.3038, 0.5643], ["O", 0.2189, 0.6489, 0.991], ["O", 0.3613, 0.4418, 0.2189], ["O", 0.1999, 0.3555, 0.6032], ["O", 0.4031, 0.3127, 0.7602], ["O", 0.5172, 0.0493, 0.4839], ["O", 0.485, 0.7707, 0.9031], ["O", 0.3029, 0.0972, 0.8625], ["O", 0.9842, 0.7227, 0.9533], ["O", 0.1156, 0.4432, 0.8498], ["Sc", 0.7198, 0.1009, 0.9302], ["Sc", 0.5919, 0.5096, 0.4909], ["Ga", 0.6712, 0.925, 0.1724], ["Sc", 0.5165, 0.3549, 0.1648], ["O", 0.2409, 0.8247, 0.8438], ["O", 0.5219, 0.9528, 0.2291], ["O", 0.7089, 0.9093, 0.8441], ["O", 0.679, 0.401, 0.8313], ["O", 0.85, 0.2287, 0.9874], ["O", 0.3772, 0.2632, 0.0647], ["Sc", 0.6123, 0.7516, 0.7618], ["Sc", 0.3818, 0.8277, 0.242], ["O", 0.9301, 0.3812, 0.7081], ["O", 0.9678, 0.3614, 0.4505], ["Sc", 0.3679, 0.4546, 0.6405], ["Sc", 0.2188, 0.311, 0.1518], ["Sc", 0.4623, 0.2141, 0.9163], ["Sc", 0.7475, 0.385, 0.9987], ["O", 0.2352, 0.9323, 0.3357], ["O", 0.499, 0.3509, 0.5466], ["O", 0.0111, 0.6523, 0.6527], ["O", 0.9619, 0.8276, 0.4215]]}, "run_times": ["r²SCAN and HSE06 on the channel's crystal in our DFT code (8 atoms): 8 s on 16 vCPUs (Intel Xeon).", "melt and quench of the insulator on the channel with PET-MAD, 10 runs (280 atoms): 1,095 to 1,668 s each on 16 vCPUs (AMD EPYC).", "r²SCAN relaxation of the stack in our DFT code, 10 runs (376 atoms): 184 to 478 s each on 16 vCPUs (Intel Xeon).", "melt, quench and vibrations of the glass with PET-MAD, on its energy's gradient, 6 runs (105 atoms): 3,004 to 3,501 s each on 4 vCPUs (AMD EPYC).", "r²SCAN relaxation of the glass in our DFT code, 6 runs (105 atoms): 110 to 344 s each on 16 vCPUs (AMD EPYC, Intel Xeon).", "levels of the glass in our DFT code, once with HSE06 and twice with dielectric-dependent PBE0, 6 runs (105 atoms): 232 to 474 s each on 16 vCPUs (AMD EPYC, Intel Xeon)."]}